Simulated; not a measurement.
{"formula": "CaFe3O5", "space_group": "Cmcm", "property": "magnetic ground state among collinear orders", "method": {"name": "r²SCAN+U (U = 2.5 eV on Fe)", "program": "dft", "known_error": "On oxides and halides with a U in our tests, it told rightly whether a magnet has a net moment or is an antiferromagnet in 158 of 184, missed measured ordered moments by 0.3 μB on average, and gave an order to 10 of 11 that really have none."}, "notes": ["The moments are spins alone, and a site's is that within a sphere whose radius is about 0.4 of its atom's shortest bond.", "A label such as Fe1 counts that element's sites, in the structure's order.", "In our tests on oxides, the gap in r²SCAN with a U missed measured ones by 0.5 eV on average, and was about as often too wide as too narrow."], "caution": "Some of these results are doubtful; see the notes after them.", "values": {"magnetic_order": "antiferromagnetic", "kind_of_order_is_decided_in_this_method": true, "net_moment_μB_per_formula_unit": 0.0, "site_moments_μB": {"Fe1": [3.34, -3.34], "Fe2": [3.87, -3.87], "O2": [0.03, -0.03], "O3": [0.05, -0.05]}, "list_of_orders": [{"order": "the ground state's order (spins opposed in all of the Fe1–Fe1 pairs at 3.03 Å, none of the Fe1–Fe2 pairs at 3.06 Å, half at 3.13 Å, all of the Fe2–Fe2 pairs at 3.54 Å and all of the Fe1–Fe2 pairs at 4.30 Å)", "energy_meV_per_magnetic_atom": -96}, {"order": "spins opposed in none of the Fe1–Fe1 pairs at 3.03 Å, all of the Fe1–Fe2 pairs at 3.06 Å, all at 3.13 Å, all of the Fe2–Fe2 pairs at 3.54 Å and all of the Fe1–Fe2 pairs at 4.30 Å", "energy_meV_per_magnetic_atom": -89}, {"order": "spins opposed in none of the Fe1–Fe1 pairs at 3.03 Å, all of the Fe1–Fe2 pairs at 3.06 Å, none at 3.13 Å, all of the Fe2–Fe2 pairs at 3.54 Å and all of the Fe1–Fe2 pairs at 4.30 Å", "energy_meV_per_magnetic_atom": -76}, {"order": "parallel spins", "energy_meV_per_magnetic_atom": 0}]}, "structure": {"cell": {"a": 3.032, "b": 10.109, "c": 12.584}, "sites": [["Ca", "4c", 0, 0.4785, 0.25], ["Fe", "4a", 0, 0, 0], ["Fe", "8f", 0, 0.2669, 0.6101], ["O", "4c", 0, 0.8074, 0.25], ["O", "8f", 0, 0.0969, 0.1357], ["O", "8f", 0, 0.3485, 0.0528]], "relaxed_in": "r²SCAN+U (U = 2.5 eV on Fe)", "starting_structure": "a measured one from the Crystallography Open Database"}, "measured": ["The measured magnetic order is antiferromagnetic, with ferromagnetic Fe trimers alternating along the 3.0 Å axis, at 5.5 K, by neutron diffraction, on a powder (Cassidy et al., Nature Communications, 2019).", "A real order can be non-collinear, or repeat over a longer distance than any of the few arrangements that are calculated."], "ground_state": {"method": "r²SCAN+U", "program": "dft", "energy_above_hull_meV_per_atom": 0}, "notes_on_the_results": {"notes": ["By their coarse meshes of k-points, the list's energies can be several meV off.", "The lowest calculated mixture of competing phases rests on the fitted energy of Fe, with which that metal's compounds are usually off by 0.1 eV for each of its atoms, and seldom by over 0.3. Alloys and other metal-rich compounds of Fe are left out in r²SCAN+U, and one of them might lower the mixture.", "Spins are opposed in all of the Fe1–Fe1 pairs at 3.03 Å and in all of the Fe2–Fe2 pairs at 3.03 Å. The pairs that O bridges at over 140° are Fe–O–Fe at 4.29 Å (172°), all opposed.", "This is the lowest state found from 23 collinear starts. The list's distances and energies, per Fe, are from rougher runs with fewer k-points, on the structure relaxed from parallel spins. With the two compared states relaxed and with the full k-points, this state lies 102 meV per Fe below parallel spins. The list leaves out further states, from −63 up.", "In its magnetic order, a distortion shifts atoms by up to 0.01 Å, which is averaged out in the structure that is given.", "The electrons with a U may settle in several states, and this is the lowest that a search found in this cell."]}}